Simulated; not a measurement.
{"film": "amorphous In–Ga oxide (In:Ga = 1:2)", "defect": "one added H", "method": "Plane-wave PAW DFT in VASP 6.6.1, with the potentials In_d, Ga_d_GW, Zn, O and H, at 450 eV, in a periodic amorphous cell of about 72 metal atoms, made self-consistent at the one k-point (¼, ¼, ¼). Each run begins with a rough one in PBEsol, which in a charged cell gives a BRMIX warning, as it starts from neutral atoms. Every run is a single point at a structure that r²SCAN relaxed in our DFT code, in a cell that a learned potential had quenched. A defect's structure is a minimum from a search about one site. It needn't be the lowest there, nor its charge the stable one. The cell has one defect for about 100 O, and a uniform background cancels any charge. Its O are matched to the perfect film's by the least movement, which also names any vacant site, and a distance from the defect is from the nearest of that site and its H. r²SCAN and LAK are meta-GGAs, and HSE06 is a screened hybrid. A quadrupole coupling, as NMR sees it, is C_Q = eQV_zz/h, where V_zz is the largest principal value in size of the electric field gradient at the nucleus, with the atoms at rest and no spin. η is that tensor's asymmetry, from 0 to 1, and near 1 the sign of C_Q means little. Q is 2.85783 for ²H, −25.58 for ¹⁷O, 772 for ¹¹⁵In, 107 for ⁷¹Ga and 122 for ⁶⁷Zn, in mb (Pyykkö, Mol. Phys. 116, 1328, 2018), the last good to 8%. The cores are frozen, so their polarisation is left out. The atoms described are any H, any hydroxyl's O, the nearest metal to any H on metal and, where electrons are trapped, the nearby metal or pair of metals whose spheres gain most s electrons in r²SCAN. Beside an H, those must also match the metals that hold the electrons in our DFT code. If that leaves no O or no metal, the most changed one is added, which is that within 4 Å whose 1s level the defect moves most, up or down. In, Ga and Zn count as bonded to O within 2.65, 2.35 and 2.5 Å, and to H within 2.45, 2.2 and 2.25, and H to O within 1.3.", "film's_making": "The film is modelled by 8 cubic, periodic and stoichiometric cells of 180 atoms, with no surface and no hydrogen of their own. A learned potential cooled each from a melt, at 10 K/ps from 1,900 to 700 K, at no pressure. r²SCAN relaxed the cells to zero pressure, though a cube keeps a shear stress of about 1 GPa, and aged them: it put a vacancy (neutral, and +2) or a proton at each O, or a hydride beside each metal atom, relaxed, undid that and relaxed again, and kept any form that was over 0.04 eV lower with no O–O or metal–metal bond. A wider search can still find lower ones. A sputtered or ALD film isn't made so, and its structure may differ.", "known_errors": "Against PySCF's r²SCAN with all electrons in 11 small molecules, the gradients at In, Ga and Zn were on average 10 to 12% too small with the usual potentials, and 2 to 4% with semicore ones, which free the next s and p shells. With either they were about 4% too small at O, and 3% too large at H. In four cells of amorphous InGaZnO₄, semicore potentials raised In's by 10%, Ga's by 9% and Zn's by 4%. No value here is corrected for that. In five defects' cells with the usual potentials, a cutoff of 600 eV or four k-points moved an element's in r²SCAN by under 1% on average. No larger cell was tried, and no second code has repeated a film.", "lab_check": "Against seven measured couplings of Zn, Ga and O in crystalline oxides and hydroxides, r²SCAN's median miss was 20%, which misses our bar of 15%, LAK's 20% and HSE06's 18%. r²SCAN's were 20 to 26% too small at three Ga, 43% at the one Zn, and up to 17% too large at three O. With semicore potentials, which we tried afterwards, its median miss was 18%. We found none at In or H, or in a film.", "series": "Quadrupole couplings: added H atoms in amorphous In–Ga oxide (In:Ga = 1:2)", "cell": {"name": "cell 5, site 80", "atoms_with_no_defect": "In24 Ga48 O108", "side_Å": 13.04, "film's_density_g/cm³": 5.82}, "charge": "+1", "hydrogen_is": "a hydroxyl", "atoms_within_4_Å_of_the_defect_or_described_below,_by_their_numbers_in_this_cell,_xyz_in_Å": "H 180: 0.00 0.00 0.00; O 137: 0.97 0.00 -0.13; O 176: -1.69 -0.26 0.69; Ga 37: -0.54 -1.06 2.07; In 16: 0.98 0.04 -2.38; O 94: 0.12 0.64 2.52; O 122: -1.21 -0.50 -2.33; In 17: 1.92 1.24 1.45; O 91: 0.47 -2.47 1.27; O 77: -0.06 1.94 -2.05; In 9: 2.15 -2.01 0.07; O 160: 1.14 -2.12 -1.92; In 23: -2.77 -1.10 -0.88; Ga 36: -0.34 3.01 -0.68; O 177: 0.86 2.94 0.78; In 12: -2.75 1.38 1.34; O 125: -1.46 -2.94 -0.69; O 80: 3.41 -0.35 0.65; O 98: -1.74 2.98 0.56; Ga 45: -0.59 -2.79 -2.35; Ga 65: -1.41 1.18 -3.24; O 82: 2.96 0.65 -2.29", "nuclei": [{"nucleus": "²H of atom 180", "is": "a hydroxyl's H", "neighbours_(and_how_many_O_each_metal_has)": "nearest O at 0.984 and 1.84 Å; its O has In at 2.22 Å (6 O), In at 2.24 Å (7 O), In at 2.35 Å (6 O)", "C_Q_MHz": {"r²SCAN": 0.233, "LAK": 0.232, "HSE06": 0.234}, "η": {"r²SCAN": 0.05, "LAK": 0.05, "HSE06": 0.05}}, {"nucleus": "¹⁷O of atom 137", "is": "a hydroxyl's O", "neighbours_(and_how_many_O_each_metal_has)": "In at 2.22 Å (6 O), In at 2.24 Å (7 O), In at 2.35 Å (6 O); H at 0.984 Å", "from_the_defect_Å": 0.98, "in_the_perfect_film": "In at 2.12 Å (5 O), In at 2.12 Å (6 O), Ga at 2.13 Å (5 O), In at 2.20 Å (6 O)", "moved_from_there_Å": 0.49, "in_the_perfect_film_in_r²SCAN": {"C_Q_MHz": 2.25, "η": 0.87}, "C_Q_MHz": {"r²SCAN": -5.35, "LAK": -5.67, "HSE06": -5.33}, "η": {"r²SCAN": 0.57, "LAK": 0.49, "HSE06": 0.61}}, {"nucleus": "¹¹⁵In of atom 23", "is": "the most changed metal within 4 Å", "neighbours": "O at 2.08, 2.19, 2.19, 2.21, 2.27 and 2.47 Å; nearest metal Ga at 3.12 Å", "from_the_defect_Å": 3.1, "in_the_perfect_film": "O at 2.02, 2.16, 2.18, 2.20, 2.26 and 2.51 Å; nearest metal Ga at 3.11 Å", "moved_from_there_Å": 0.25, "in_the_perfect_film_in_r²SCAN": {"C_Q_MHz": -281, "η": 0.83}, "C_Q_MHz": {"r²SCAN": -219, "LAK": -217, "HSE06": -230}, "η": {"r²SCAN": 0.99, "LAK": 1.0, "HSE06": 0.98}}], "other_atoms_within_4_Å": {"columns": "the atom (and its neighbours), its distance from the defect in Å, C_Q in MHz in the perfect film in r²SCAN, the same here in r²SCAN, LAK and HSE06, and η here in r²SCAN", "rows": ["O 176 (In2Ga) 1.84 6.04 4.83 4.44 5.11 0.34", "Ga 37 (5 O) 2.39 -13.8 -15.7 -15.8 -16.2 0.66", "In 16 (7 O, was 5 O) 2.57 193 162 163 173 0.75", "O 94 (In2Ga, was In3Ga) 2.61 3.45 5.41 5.13 5.62 0.12", "O 122 (In2Ga, was In2Ga2) 2.67 4.60 4.92 4.70 5.09 0.14", "In 17 (6 O) 2.71 282 211 207 220 0.44", "O 91 (InGa3) 2.81 -1.84 -2.53 -2.38 -2.63 0.81", "O 77 (InGa2) 2.83 4.26 -4.53 -4.23 -4.74 0.97", "In 9 (6 O) 2.95 205 148 -146 154 0.99", "O 160 (In2Ga2) 3.08 3.17 -3.45 -3.38 -3.48 0.45", "Ga 36 (4 O) 3.11 -21.9 -24.1 -24.2 -25.2 0.63", "O 177 (InGa2) 3.16 3.57 3.51 3.29 3.66 0.12", "In 12 (5 O) 3.35 390 353 349 370 0.59", "O 125 (In2Ga2) 3.36 4.55 4.99 4.78 5.12 0.28", "O 80 (In3Ga) 3.49 2.39 1.38 1.31 1.40 0.63", "O 98 (InGa2) 3.50 3.68 3.92 3.71 4.07 0.76", "Ga 45 (4 O, was 5 O) 3.70 -13.2 -12.7 -12.9 -13.2 0.78", "Ga 65 (5 O) 3.73 -14.9 -15.7 -15.9 -16.4 0.92", "O 82 (In3) 3.80 5.25 5.28 4.88 5.57 0.29"]}, "run_times": ["r²SCAN ground state, with core levels and field gradients, in VASP, 2 runs (180 to 181 atoms): 563 to 662 s each on 16 vCPUs (Intel Xeon).", "LAK ground state, with core levels and field gradients, in VASP (181 atoms): 1,139 s on 16 vCPUs (AMD EPYC).", "HSE06 ground state, with core levels and field gradients, in VASP (181 atoms): 3,315 s on 16 vCPUs (Intel Xeon)."]}